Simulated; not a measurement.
{"formula": "Y3Ag2", "space_group": "P4/mmm", "property": "relaxed structure and formation energy", "method": {"name": "r²SCAN", "program": "dft", "known_error": "On alloys and other crystals with few anions or none in our tests, it missed measured formation enthalpies by 0.05 eV per atom and volumes by 1.5% on average. Its competing phases and elements may have used any of our builds. Put on one zero, their energies agreed within 0.13 meV per atom in nine of ten, but about one magnetic run in fifty ended in another state."}, "notes": ["A learned potential took the relaxation's first steps, and DFT finished it. No distortion of lower symmetry was looked for, except any that an order of spins or orbitals brings, so the crystal may be unstable against one.", "The hull is built from a list of measured and predicted phases of these elements, in the same method. Most of those were relaxed by a learned potential and then loosely by DFT, which in a few left the potential's cell as it was.", "In our tests the cohesive energies of 22 transition metals missed by 0.4 eV per atom on average, and a compound carries its elements' errors in proportion.", "The states at the Fermi level are averaged over about 0.1 eV.", "A label such as Y1 counts that element's sites, in the structure's order.", "The formation energy is relative to hcp Y (ferromagnetic in r²SCAN, unlike the real metal; the moments lower that metal by about 40 meV per Y atom) and fcc Ag.", "r²SCAN can give a metal moments that are too large, or that the real one lacks, and can choose the wrong order."], "caution": "Some of these results are doubtful; see the notes after them.", "structure": {"cell": {"a": 3.623, "c": 19.75}, "sites": [["Y", "1a", 0, 0, 0], ["Y", "1d", 0.5, 0.5, 0.5], ["Y", "2g", 0, 0, 0.1841], ["Y", "2g", 0, 0, 0.3678], ["Ag", "2h", 0.5, 0.5, 0.0911], ["Ag", "2h", 0.5, 0.5, 0.2776]], "relaxed_in": "r²SCAN", "before_relaxation": {"source": "a calculated one from the Alexandria database", "space_group": "P4/mmm", "cell": {"a": 3.624, "c": 19.741}, "sites": [["Y", "1a", 0, 0, 0], ["Y", "1d", 0.5, 0.5, 0.5], ["Y", "2g", 0, 0, 0.1871], ["Y", "2g", 0, 0, 0.3731], ["Ag", "2h", 0.5, 0.5, 0.0928], ["Ag", "2h", 0.5, 0.5, 0.2798]]}}, "values": {"formation_energy_eV_per_atom": -0.242, "energy_above_hull_meV_per_atom": 20, "cohesive_energy_eV_per_atom": 3.86, "band_gap_eV": 0.0, "states_at_fermi_level_per_eV_per_atom": 0.65, "unenhanced_sommerfeld_coefficient_mJ_per_K2_per_mol_of_atoms": 1.54, "density_g_per_cm3": 6.18, "volume_Å3_per_atom": 25.92, "magnetic_order": "antiferromagnetic", "kind_of_order_is_decided_in_this_method": true, "net_moment_μB_per_formula_unit": 0.0, "dimensions_of_bonding": 3, "is_polar": false, "nearest_neighbours_Å": {"Y–Ag": 3.12, "Y–Y": 3.62}, "neighbours": {"Y1": "8 Ag at 3.13 Å and 6 Y (4 at 3.62 and 2 at 3.64 Å)", "Y2": "12 Y (4 at 3.62 and 8 at 3.66 Å) [cuboctahedron]", "Y3": "8 Ag (4 at 3.15 and 4 at 3.16 Å) and 6 Y (4 at 3.62, 1 at 3.63 and 1 at 3.64 Å)", "Y4": "4 Ag at 3.12 Å and 9 Y (4 at 3.62, 1 at 3.63 and 4 at 3.66 Å)", "Ag1": "8 Y (4 at 3.13 and 4 at 3.15 Å) and 6 Ag (1 at 3.60, 4 at 3.62 and 1 at 3.68 Å)", "Ag2": "8 Y (4 at 3.12 and 4 at 3.16 Å) and 5 Ag (4 at 3.62 and 1 at 3.68 Å)"}, "lowest_mixture_of_other_formulas": [{"formula": "Y2Ag", "space_group": "Pnma", "share_of_atoms": 0.6, "formation_energy_eV_per_atom": -0.221, "structure_is_by_analogy": true}, {"formula": "YAg", "space_group": "Pm-3m", "share_of_atoms": 0.4, "formation_energy_eV_per_atom": -0.323, "structure_is_from": "the Materials Project"}], "energy_above_that_mixture_meV_per_atom": 20}, "notes_on_the_results": {"notes": ["Learned potentials relaxed some other structures of this formula and put them higher, and DFT didn't calculate them, so one may still be lower. The nearest is in space group P4/mbm, and is estimated to lie about 15 meV per atom higher.", "The relaxed crystal is itself among the listed phases, one from Alexandria."]}, "run_times": {"relaxation_and_ground_state": ["The learned potential PET-MAD, first guess at the structure, which DFT may not use (10 atoms): 12 s on 4 vCPUs (Intel Xeon).", "r²SCAN single point, 9 runs (10 atoms): from 14 s (128 k-points, light settings) to 41 s (162 k-points, spin-polarised, light settings) on 4 vCPUs (AMD EPYC), summing to 4.5 min.", "r²SCAN single point, 6 runs (spin-polarised): from 15 s (20 atoms, 64 k-points, light settings) to 2.5 min (20 atoms, 196 k-points) on 16 vCPUs, summing to 4.6 min.", "r²SCAN relaxation, 3 runs (4 steps): from 8 s (10 atoms, 144 k-points) to 87 s (20 atoms, 196 k-points, spin-polarised) on 16 vCPUs (AMD EPYC), summing to 1.9 min.", "r²SCAN single point, 3 runs (20 atoms, spin-polarised): from 25 s (81 k-points, light settings) to 7.1 min (196 k-points) on 16 vCPUs, summing to 10 min.", "r²SCAN relaxation (20 atoms, 196 k-points, spin-polarised, 4 steps): 7.2 min on 32 vCPUs (AMD EPYC).", "r²SCAN single point with band energies (20 atoms, 196 k-points, bands at 74 k-points, spin-polarised): 79 s on 16 vCPUs (AMD EPYC).", "Together these used 9.0 vCPU-hours."]}}